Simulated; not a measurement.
{"formula": "YScAg", "space_group": "I4mm", "property": "magnetic ground state among collinear orders", "method": {"name": "r²SCAN", "program": "dft", "known_error": "On metals with no moment on V to Ni or in an f shell in our tests, it told rightly whether a magnet has a net moment or is an antiferromagnet in 4 of 7, gave moments to 7 of 18 that have no magnetic order, and made weak magnets' moments several times too large. Its competing phases and elements may have used any of our builds. Put on one zero, their energies agreed within 0.13 meV per atom in nine of ten, but about one magnetic run in fifty ended in another state."}, "notes": ["The moments are spins alone, and a site's is that within a sphere whose radius is about 0.4 of its atom's shortest bond.", "The polarisation is averaged over about 0.1 eV.", "r²SCAN can give a metal moments that are too large, or that the real one lacks, and can choose the wrong order."], "caution": "Some of these results are doubtful; see the notes after them.", "values": {"magnetic_order": "ferromagnetic", "kind_of_order_is_decided_in_this_method": false, "net_moment_μB_per_formula_unit": 1.5, "magnetisation_T": 0.24, "site_moments_μB": {"Y": 0.35, "Sc": 0.42}, "spin_polarisation_at_fermi_level_percent": 20, "list_of_orders": [{"order": "parallel spins", "energy_meV_per_magnetic_atom": 0}, {"order": "spins opposed in none of the Sc–Y pairs at 3.43 Å and all at 3.51 Å (0.3 μB on Sc)", "energy_meV_per_magnetic_atom": 3.3}, {"order": "spins opposed in half of the Sc–Y pairs at 3.43 Å and all at 3.51 Å (0.2 μB on Y and 0.2 μB on Sc)", "energy_meV_per_magnetic_atom": 24}, {"order": "spins opposed in half of the Sc–Y pairs at 3.43 Å and none at 3.51 Å (0.1 μB on Y and 0.2 μB on Sc)", "energy_meV_per_magnetic_atom": 25}]}, "structure": {"cell": {"a": 3.524, "c": 11.716}, "sites": [["Y", "2a", 0, 0, 0], ["Sc", "2a", 0, 0, 0.3], ["Ag", "2a", 0, 0, 0.6689]], "relaxed_in": "r²SCAN", "starting_structure": "a calculated one from the Alexandria database"}, "ground_state": {"method": "r²SCAN", "program": "dft", "energy_above_hull_meV_per_atom": 58}, "notes_on_the_results": {"notes": ["By their coarse meshes of k-points, the list's energies can be several meV off.", "The magnetic order is undecided, since the lowest states are too close to rank with confidence. One of them has opposed spins and no net moment, and the values are for another.", "This is the lowest state found from ten collinear starts. The list's distances and energies, per Y or Sc atom, are from rougher runs with fewer k-points, on the structure relaxed from parallel spins. With the two compared states relaxed and with the full k-points, the best other state lies 0.6 meV per Y or Sc atom higher. The list leaves out further states, from +31 up."]}}